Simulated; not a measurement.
{"formula": "BaTe2F10", "space_group": "C2/c", "property": "point defect", "of": {"defect": "K on Ba's site"}, "method": {"name": "r²SCAN+rVV10 supercell at one k-point, searched from several starting structures in PBEsol, corrected for its size, and set against HSE06's band edges", "program": "VASP 6.6.1, with our DFT code for the band edges and the permittivity, and pydefect 0.10.1 for the correction", "known_error": "Twenty-four acceptors' levels were 0.26 eV from measured ones on average, and mostly too deep; formation energies were 0.5 eV off for Schottky and Frenkel pairs, nearly all in halides, and a like calculation of neutral oxygen vacancies was 0.8 eV off."}, "notes": ["Charges from +1 to −1 were calculated, in a supercell of 78 atoms whose images lie 10.0 Å apart. There, at one mean-value k-point, away from Γ, VASP relaxed eight defect structures with PBEsol, and then, with r²SCAN+rVV10, the best at each charge that the defect held. A relaxation stops, often at its first step in the second functional, once it is predicted to gain under 4 meV more in the first or 8 meV in the second, and that gain is counted. One that runs out of steps may have up to 50 meV left. The size correction (after Kumagai and Oba) uses a static permittivity of 6.4 to 10.0 by axis.", "Only the nearest neighbours are listed, so longer bonds may be left out.", "The remaining notes are on the crystal's structure and ground state.", "The gap of a halide in r²SCAN+rVV10 is typically 25 to 35% too narrow, by our tests."], "caution": "Some of these results are doubtful; see the notes after them.", "values": {"stable_charges": null, "transition_levels": null, "formation_energy_with_fermi_level_at_valence_band_top_eV": null, "formation_energy_with_fermi_level_in_mid_gap_eV": null}, "structure": {"cell": {"a": 17.112, "b": 4.816, "c": 9.992, "beta": 111.54}, "sites": [["Ba", "4e", 0, 0.04, 0.25], ["Te", "8f", 0.1606, 0.452, 0.5642], ["F", "8f", 0.061, 0.2538, 0.555], ["F", "8f", 0.0737, 0.4389, 0.8695], ["F", "8f", 0.1094, 0.2747, 0.1522], ["F", "8f", 0.1676, 0.0968, 0.4625], ["F", "8f", 0.2024, 0.2612, 0.7485]], "relaxed_in": "r²SCAN+rVV10", "starting_structure": "a calculated one from the Materials Project"}, "ground_state": {"method": "r²SCAN+rVV10", "program": "our DFT code", "energy_above_hull_meV_per_atom": 0, "magnetic_order": "none"}, "notes_on_the_results": {"notes": ["The band edges are HSE06's, by our DFT code, 6.6 eV apart. Aligned by the mean electrostatic potential, HSE06's valence-band top lies 0.64 eV below r²SCAN+rVV10's, and its conduction-band bottom 0.41 eV above r²SCAN+rVV10's, whose gap is 5.51 eV with the supercell's settings. These values leave out spin–orbit coupling, which narrows the ground state's gap by 0.10 eV. Unless it is said below, a deep level stays put while those edges move, so its depth changes by that edge's shift.", "The defect's levels aren't settled, since at a charge of +1 the whole cell rearranged. Started from the same rearrangement, the perfect supercell gains nothing that matters in PBEsol, so the rearrangement is the defect's own, and reaches too far for this cell.", "The study goes on without counting those runs of the defect, so none of the numbers below is settled. That leaves no calculated state at a charge of +1, though one there may be stable. It may lie far lower, so any formation energy below may be far too high, and any charge beyond those that were calculated is a guess. As the Fermi level rises through the gap, the defect's charge goes from 0 to −1. (0/−1) lies 1.75 eV above the valence-band top and 4.80 eV below the conduction-band bottom: its hole traps itself on and around one Te (one with 5 F neighbours). That comes from the closed shell's own orbital, counted from the band edge, which avoids the self-interaction that spreads such a carrier. This level moves with that edge, so HSE06's shift is no part of its depth. In our tests a carrier that spreads this far over its neighbours came out 0.2 to 0.3 eV too deep in a cell of the usual size.", "At a charge of −1, it has 12 F at 2.69 to 3.08 Å, where Ba had 12 F at 2.66 to 3.02 Å. At a charge of 0 the defect has the trapped hole. 34% of its orbital is on one Te, with 59% in all on five F nearby. The Te's 5 bonds to F, of 1.93 to 2.02 Å, shorten by between 0.01 and 0.07 Å. At one F, the angle between its two bonds closes from 103° to 82°. A bond forms between one F and one Te, which close from 3.08 to 2.17 Å.", "Formation energy, not settled: −0.83 eV with the Fermi level in mid-gap (0.69 eV at the valence-band top and −4.11 eV at the conduction-band bottom), under the conditions of growth that favour the defect most, with chemical potentials, counted from the elements at 0 K, of −4.76 eV for K and −9.37 eV for Ba, in equilibrium with solid TeF₆ from the Materials Project, solid KTe₂F₉ from the Materials Project and solid KTeF₅ from the Materials Project. Where the energy is below zero, the defect would form until it had moved the Fermi level.", "At a charge of 0 the defect can capture an electron from the conduction-band bottom, which frees 4.80 eV. Its luminescence isn't settled, since its levels aren't, so these numbers are only for information. The atoms then move, by 6.4 amu^½ Å in mass-weighted distance, and give 2.24 eV to phonons, so the emission peaks at 2.56 eV. Of that relaxation, 0.43 eV is the correction for the cell's size, mostly for the ions' polarisation beyond it. The motion and its forces are only those within the cell. By the forces that set off that motion, the phonons' mean energy is 50 meV, and so the Huang–Rhys factor is 45. That makes the band 0.79 eV wide at half its height in the cold, and 0.91 eV at 300 K. The two states' parabolas cross 0.73 eV up, which is the classical barrier to capture without light. Any error in HSE06's gap passes into these energies.", "At a charge of +1 at least one starting structure didn't settle, or rearranged the whole cell, and is left out.", "These further numbers aren't settled. A state at a charge of +1 isn't counted, since the whole cell rearranged. If it is counted, then by r²SCAN+rVV10's own states, at +1, 0 and −1, without the trapped one, (+1/−1) lies 1.41 eV above the valence-band top."]}, "run_times": {"this_property": ["Our DFT code, r²SCAN single point (26 atoms, 30 k-points): 13 s on 4 vCPUs (AMD EPYC).", "Our DFT code, r²SCAN single point (26 atoms, 108 k-points): 18 s on 16 vCPUs (AMD EPYC).", "Our DFT code, r²SCAN single point with band energies, 3 runs (26 atoms, 30 k-points): from 12 s (bands at 33 k-points) to 14 s (bands at 67 k-points) on 16 vCPUs (AMD EPYC), summing to 39 s.", "Our DFT code, HSE06 single point with band energies (26 atoms, 16 k-points, bands at 4 k-points): 2.2 min on 16 vCPUs (AMD EPYC).", "Our DFT code, r²SCAN single point with band energies (26 atoms, 60 k-points, bands at 4 k-points): 23 s on 4 vCPUs (Intel Xeon 6975P-C).", "Our DFT code, r²SCAN DFPT Γ-point phonons, permittivity and Born charges with their ground state (26 atoms, 30 k-points, further k-points of its own for the field's response): 77 s on 16 vCPUs (AMD EPYC).", "pydefect, finite-size charge corrections, 17 runs: 2 to 4 s each on 4 vCPUs, summing to 50 s.", "Its runs, timed or not, include those on the perfect crystal, and any on an element, but not those behind its hull of competing phases."]}}